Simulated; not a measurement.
{"formula": "RbVO(PO4)", "space_group": "P2_12_12_1", "property": "surface energy and band edges", "of": {"face": "(0 0 1)", "termination": "RbO, with O at 0.44 Å beneath it as cut"}, "method": {"name": "r²SCAN+U (U = 1 eV on V) on a slab", "program": "dft"}, "notes": ["The cut breaks 16.6 Rb–O (2.86 to 3.30 Å) and 6.6 V–O (1.99 to 2.02 Å) bonds per nm², for the two new faces together.", "The slab is bare and stoichiometric. A learned potential (PET-OMat) chose its cut and starting positions, from which r²SCAN+U relaxed it, with its middle held.", "The remaining notes are on the crystal's structure and ground state.", "A real form can lie above another if it is made at high pressure or temperature. DFT can also misrank two forms, as r²SCAN puts rutile above anatase, and hcp Co above bcc.", "r²SCAN+U can choose the wrong magnetic order, or give one to a crystal that really has none.", "A U can give moments to a compound with one d electron that really has none, as it does the metal SrVO₃, and VO₂, whose ions really pair."], "caution": "Some of these results are doubtful; see the notes after them.", "structure": {"cell": {"a": 7.622, "b": 7.925, "c": 8.335}, "sites": [["Rb", "4a", 0.1204, 0.045, 0.2725], ["V", "4a", 0.1119, 0.4625, 0.621], ["P", "4a", 0.1249, 0.3197, 0.9036], ["O", "4a", 0.0203, 0.93, 0.6752], ["O", "4a", 0.0619, 0.1405, 0.9352], ["O", "4a", 0.0682, 0.3318, 0.4811], ["O", "4a", 0.1886, 0.3933, 0.0639], ["O", "4a", 0.232, 0.669, 0.272]], "relaxed_in": "r²SCAN+U (U = 1 eV on V)", "starting_structure": "a measured one from the Crystallography Open Database", "slab": {"atoms": 64, "thickness_A": 16.7, "surface_cell": {"a": 7.62, "b": 7.93, "gamma": 90.0}}}, "values": {"surface_energy_J_per_m2": null, "ionisation_energy_eV": null, "electron_affinity_eV": null}, "ground_state": {"method": "r²SCAN+U", "program": "dft", "energy_above_hull_meV_per_atom": 22, "magnetic_order": "ferromagnetic", "kind_of_order_is_decided_in_this_method": false}, "notes_on_the_results": {"notes": ["More than 3.5 Å below the face, neighbouring atoms move 0.9 Å against each other as the slab relaxes, so it may no longer be a piece of this crystal. So its figures are unreliable, and none is given as a value.", "In the slab, the orbitals that have a U started from the crystal's own filling. The free atoms were slightly shaken. Some or all of the outer V ions ended in another filling than the crystal's. The outer ions' other fillings weren't searched, and one may lie lower.", "The remaining notes are on the crystal's structure and ground state.", "The crystal lies 22 meV per atom above another structure of this formula, one built by analogy with a form of RbTiPO₅, in space group Pna2_1.", "The magnetic order is undecided, since the lowest states are too close to rank with confidence.", "The gap depends on the order: in r²SCAN+U and on the same k-points, another state, with opposed spins and no net moment, has a gap that is 0.08 eV wider."], "on_the_method": {"known_error": "None applies, since it gives no value."}}, "run_times": {"this_property": ["The learned potential PET-OMat, first guess at the structure, which DFT may not use (32 atoms): 10 s on 4 vCPUs (Intel Xeon).", "The learned potential PET-OMat, screening and relaxations of candidate slabs, 5 runs: from 1.9 min (at most 96 atoms, 1 face) to 9.9 min (at most 96 atoms, 12 faces) on 16 vCPUs (Intel Xeon), summing to 21 min.", "r²SCAN+U relaxation in a fixed cell, 10 runs (spin-polarised): from 53 s (32 atoms, 36 k-points, 6 steps) to 7.8 min (96 atoms, 6 k-points, cell with vacuum, 9 steps) on 16 vCPUs (Intel Xeon), summing to 36 min.", "r²SCAN+U single point, 13 runs (spin-polarised): from 19 s (32 atoms, 3×3×3 k-mesh) to 2.9 min (96 atoms, 9 k-points, cell with vacuum) on 16 vCPUs (Intel Xeon), summing to 19 min.", "r²SCAN+U single point with band energies, 4 runs (spin-polarised): from 22 s (32 atoms, 3×3×3 k-mesh, bands at 1 k-point) to 6.8 min (96 atoms, 9 k-points, bands at 20 k-points, cell with vacuum) on 16 vCPUs, summing to 16 min.", "HSE06 single point with band energies (32 atoms, 3×3×3 k-mesh, bands at 1 k-point, spin-polarised): 92 s on 16 vCPUs (Intel Xeon).", "HSE06 single point, unfinished, 3 runs (64 atoms, 4 k-points, spin-polarised, cell with vacuum): 5.0 to 13 h each on 16 vCPUs (Intel Xeon), summing to 24 h.", "Together these used 405 vCPU-hours.", "These runs were for 4 cuts of its faces together."]}}